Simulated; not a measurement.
{"formula": "AgNiSe2", "space_group": "P6_3/mmc", "property": "altermagnetism and spin splitting", "method": {"name": "r²SCAN", "program": "dft", "known_error": "Its classing of a given order agreed with a second analysis for all 137 antiferromagnets in our tests, and r²SCAN overstated the largest splitting by 40% in the one metal that we set against photoemission (Yang et al., arXiv:2405.12575)."}, "notes": ["The remaining notes are on the crystal's structure and ground state.", "Without a U, r²SCAN can turn an insulating sulfide or selenide with moments into a metal, as r²SCAN did GaV₄S₈ in our tests, though most such metals had no gap in HSE06 either.", "r²SCAN can give a metal moments that are too large, or that the real one lacks, and can choose the wrong order."], "caution": "The crystal's structure or ground state is in some doubt; see the notes after the results.", "structure": {"cell": {"a": 3.561, "c": 15.085}, "sites": [["Ag", "2c", "1/3", "2/3", 0.25], ["Ni", "2a", 0, 0, 0], ["Se", "4f", "1/3", "2/3", 0.085]], "relaxed_in": "r²SCAN", "starting_structure": "a calculated one from the Alexandria database"}, "values": {"is_altermagnet": true, "largest_spin_moment_within_a_sphere_μB": 0.8, "wave_type": "g", "mean_splitting_in_the_top_1_eV_of_filled_states_eV": 0.005, "mean_splitting_in_the_bottom_1_eV_of_empty_states_eV": 0.007, "largest_splitting_in_those_filled_states_eV": 0.041, "largest_spin_polarisation_of_a_current_percent": 0, "is_clearly_below_other_sorts_of_order": false, "best_other_order_less_best_altermagnet_meV_per_magnetic_atom": -1.5}, "ground_state": {"method": "r²SCAN", "program": "dft", "energy_above_hull_meV_per_atom": 59, "magnetic_order": "antiferromagnetic"}, "notes_on_the_results": {"notes": ["In the calculated order, spins are parallel out to 7.12 Å, and opposed in all of the Ni–Ni pairs at 7.54 Å and in all at 8.34 Å. The real crystal's pattern can be another.", "It is an altermagnet, of g-wave type. No translation or inversion takes one spin's atoms to the other's, but a sixfold screw rotation does. So the two spins' bands are split, with a sign that changes across four surfaces through Γ. Of the orders that were searched, the best that isn't an altermagnet lies 5.1 meV per Ni higher. That compares the best order of each sort on the structure and k-points of the search's rougher runs, and so leaves out what each gains by relaxing. The two oppose about the same shares of the near pairs of spins, so a list of orders by those shares may show them as one. An order that alternates from cell to cell is no altermagnet. For each of the 3 distinct ways to double the cell, the one that is most like this order was also run, with no atom moved from this order's own relaxed structure. The lowest of those, which alternates across the (001) planes, lies within 4 meV per Ni of it, which is too close to rank. The energy that is given for the best other order counts the lowest of the doubled cells too.", "The splittings leave out spin–orbit coupling, and are between each band and the same band of the other spin at its k-point. A mean splitting is over a mesh of 1,009 k-points that is skewed to keep off the planes where symmetry allows no splitting. The largest splitting found in the top 1 eV of the filled states is 0.041 eV, between −0.85 and −0.81 eV from the Fermi level, at a point near k = (0.28, 0, 0.2). Bands are paired in order of energy, which understates a splitting where they cross. By its symmetry, a current is unpolarised in every direction. Here k is in the reciprocal axes of the conventional cell.", "The remaining notes are on the crystal's structure and ground state.", "The Ni ions lie on a symmetry axis and, by a rough count from the net moment, may have their d level partly filled, and no run started from a Jahn–Teller distortion that alternates from ion to ion. So r²SCAN could have missed a gap that needs such a distortion, or an order of the orbitals or charges."]}, "run_times": {"this_property": ["r²SCAN single point with band energies (8 atoms, 784 k-points, bands at 504 k-points, spin-polarised): 51 s on 16 vCPUs (Intel Xeon).", "r²SCAN single point, 4 runs (spin-polarised): from 7 s (8 atoms, 576 k-points) to 47 s (16 atoms, 288 k-points) on 16 vCPUs, summing to 2.1 min.", "Together these used 47 vCPU-minutes."]}}